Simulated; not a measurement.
{"material": "amorphous SiO₂/largely crystalline HfO₂ with an oxide layer of 50% Al and 50% In", "family": "dipole layers between amorphous silica and largely crystalline hafnia", "design": {"dopant": "Al", "codopant": "In", "share": 50}, "added_cations_1e14_per_cm2": {"Al": 3.63, "In": 3.63}, "method": "Learned potentials made this structure. NEP89 quenched the two films, and PET-MAD relaxed them, and then, with every mass set to 25 u, melted the middle of the stack at 5000 K, held it at 3200 K for 4.5 ps, cooled it to 1400 K in 9 ps and then to 100 K, and relaxed it. r²SCAN at 500 eV (PAW, Γ point, dipole correction) then relaxed it for up to 12 steps, towards 0.12 eV/Å. Atoms tagged 0 stayed where the potentials put them, and those tagged 2 moved as one body. The undoped stacks' and crystalline oxides' values were calculated beforehand in the DFT code, with the same PAW files. A threshold shift is the vacuum step of a blank, which is the same stack with a layer of HfO₂, less this stack's.", "check_against_measurements": "This method missed its check: for six elements, differences between mean shifts were 0.32 V off, where 0.25 was allowed and predicting no change gives 0.44. That supports a large change's direction, and not its size. The other quantities are unchecked. Measured with Al alone, in other stacks: +40 mV for each 10¹⁴/cm² (Suarez-Segovia et al., IEEE Electron Device Letters), and +0.12 V for 0.56 nm of its oxide (Zheng et al., IEEE Transactions on Electron Devices, 2022). No measured shift was compared for In.", "limits": "There is no silicon channel, gate metal or fixed charge, and the layer was put at the interface by hand. The potentials have no explicit long-range electrostatics. PET-MAD's energies favour large dipoles more than r²SCAN's do, so it probably exaggerates differences between layers. The slab's free faces can set its gap. The melt's height is fixed by an assumed volume for each oxide, which the added thickness mostly repeats.", "note": "This is one small glass. Its step scatters from glass to glass by 0.6 to 1.2 V, depending on the layer, so only the mean of many is a prediction. A state's shares are as the DFT code divides it among the atoms, and another division would give other shares.", "zero_of_the_shifts": "The blank only adds HfO₂ to HfO₂, which should shift nothing, yet its vacuum step lies 0.26 ± 0.05 V from that of the stack with no layer, for an unknown cause. So the zero of these shifts is unsure by about that much, and those from the blank were mostly more negative than the measured ones.", "threshold_shift_of_all_cells_V": {"mean": 0.037, "standard_error": 0.075, "cells": 128, "mean_from_the_stack_with_no_layer": 0.302}, "r2SCAN": {"vacuum_step_hafnia_less_silica_eV": -1.928, "slab_gap_eV": 3.156, "highest_filled_state_shares": {"O": 0.93, "Si": 0.07, "Hf": 0.0, "In": 0.0, "Al": 0.0}, "lowest_empty_state_shares": {"O": 0.55, "Si": 0.03, "Hf": 0.1, "In": 0.31, "Al": 0.02}, "threshold_shift_V": 0.358, "largest_force_left_eV_per_angstrom": 0.118, "dopants": {"Al": {"effective_coordination_number": 4.56, "oxygen_bond_angstrom": 1.832, "share_of_its_oxygens_on_Si": 0.22, "share_of_its_oxygens_on_Hf": 0.78}, "In": {"effective_coordination_number": 4.73, "oxygen_bond_angstrom": 2.13, "share_of_its_oxygens_on_Si": 0.37, "share_of_its_oxygens_on_Hf": 0.89}}, "Si_O_Si_bridges": 40, "oxygens_on_one_Si": 15, "O_O_bonds": 0}, "structure_from_the_learned_potentials": {"cell_angstrom": [10.5, 10.5, 29.0], "elements": "O Si Si O O Si Si O O Si O O O O O O Si Si O O O O O Si O O O O O Si O O Si Si Si O O O O O Si O Si O O Si O Si O O O O O O Si Si Si O Si O Si O O O O O Si Si Si O O O O O O O Hf O O Hf Hf O Hf O Hf O O Hf O O O Hf O O Hf O Hf O O Hf O O O O Hf O O O Hf Hf O O O Hf O Hf O Hf O O O Hf O Hf O Hf O O O Hf O O Hf O O Hf O Hf O O O Hf O O O In Al O O Al O O O O O O Al In O Al In O O In", "tags": "01110110100100100000110011110000010110001101001101000110001101001101100012212112121121211212222111121122221221122221211121122112121112212211212211111111111111111111", "positions_angstrom": [[3.617, 1.126, 7.571], [1.315, 1.618, 10.945], [7.45, 2.361, 11.253], [8.196, 1.15, 10.471], [2.63, 7.328, 5.744], [5.282, 8.109, 12.584], [8.141, 6.237, 14.966], [6.095, 4.151, 5.981], [6.565, 9.009, 13.066], [1.507, 3.139, 6.367], [9.418, 0.23, 6.198], [1.876, 8.148, 10.205], [2.141, 4.634, 6.128], [0.182, 6.115, 6.19], [6.252, 2.934, 10.319], [10.441, 2.784, 6.035], [6.279, 2.517, 6.172], [1.749, 6.162, 6.52], [7.219, 9.412, 7.05], [8.988, 1.961, 8.121], [3.234, 4.378, 14.15], [8.52, 3.498, 11.796], [2.459, 2.173, 5.47], [8.832, 9.543, 7.151], [4.458, 7.783, 13.978], [4.498, 8.817, 11.28], [10.453, 6.651, 11.136], [1.04, 8.482, 12.723], [9.32, 8.074, 6.755], [2.61, 7.685, 8.84], [4.846, 8.746, 6.511], [6.202, 2.205, 7.77], [6.778, 5.261, 6.972], [9.211, 7.014, 10.209], [9.443, 6.507, 7.126], [0.265, 1.17, 9.818], [6.744, 1.88, 12.632], [1.699, 2.822, 7.962], [9.465, 6.393, 8.758], [7.808, 2.2, 5.72], [8.032, 9.136, 13.746], [5.621, 6.81, 11.543], [3.26, 8.761, 6.288], [2.303, 6.277, 12.155], [5.09, 1.649, 5.455], [9.194, 1.832, 6.496], [2.723, 1.72, 10.105], [0.303, 9.896, 12.955], [9.324, 9.931, 8.649], [7.997, 7.774, 10.682], [3.969, 6.852, 9.154], [2.619, 8.9, 7.765], [6.53, 4.688, 8.472], [0.405, 10.433, 14.516], [3.834, 2.975, 14.607], [3.077, 2.262, 8.598], [6.088, 8.315, 7.417], [6.265, 6.781, 6.927], [1.355, 7.398, 11.557], [0.902, 2.988, 11.661], [3.602, 1.123, 5.94], [7.939, 4.964, 14.017], [8.343, 5.433, 6.627], [1.749, 6.509, 8.128], [9.367, 2.334, 13.879], [8.41, 7.612, 14.209], [5.746, 3.326, 8.849], [9.29, 0.916, 9.313], [5.064, 7.644, 10.206], [5.972, 8.356, 9.05], [3.092, 10.142, 5.437], [4.138, 3.494, 8.698], [4.374, 9.484, 19.803], [0.392, 7.823, 21.539], [0.441, 9.574, 23.494], [9.752, 9.355, 19.116], [1.807, 9.573, 22.019], [2.829, 9.62, 16.13], [6.612, 0.842, 18.206], [7.056, 2.566, 22.037], [9.444, 1.159, 15.528], [5.644, 0.821, 21.549], [7.875, 2.486, 18.191], [1.586, 0.709, 17.866], [9.648, 4.317, 23.13], [3.379, 1.633, 13.888], [8.5, 9.57, 23.559], [0.102, 4.278, 19.389], [1.6, 5.91, 19.904], [8.167, 4.316, 21.751], [0.619, 2.361, 15.979], [7.056, 6.067, 22.037], [3.242, 9.571, 23.553], [8.502, 6.07, 23.559], [1.807, 2.572, 22.016], [6.818, 9.588, 19.97], [5.574, 7.904, 19.295], [2.044, 7.675, 18.099], [3.77, 5.982, 16.82], [7.059, 9.568, 22.033], [9.262, 0.874, 17.602], [1.614, 9.607, 19.898], [5.686, 2.566, 23.51], [5.64, 4.316, 21.551], [1.806, 6.073, 22.019], [2.922, 7.823, 21.735], [6.896, 6.01, 19.804], [8.17, 7.818, 21.746], [9.646, 7.819, 23.129], [5.492, 4.499, 19.554], [4.338, 6.313, 19.461], [5.642, 7.812, 21.55], [8.5, 2.566, 23.563], [9.648, 0.819, 23.128], [5.686, 6.064, 23.51], [7.432, 3.05, 14.046], [0.39, 4.321, 21.538], [3.039, 9.632, 18.285], [9.665, 6.297, 19.099], [9.203, 9.69, 12.724], [0.443, 2.572, 23.495], [2.713, 2.506, 18.079], [6.666, 2.776, 19.888], [4.389, 4.32, 23.131], [5.685, 9.568, 23.5], [0.519, 7.776, 19.444], [3.432, 2.713, 16.209], [2.924, 0.82, 21.733], [9.164, 4.146, 17.908], [4.389, 7.819, 23.131], [0.416, 4.652, 13.803], [7.291, 7.822, 18.009], [0.163, 0.744, 19.331], [2.92, 4.325, 21.735], [0.442, 6.07, 23.496], [3.409, 7.715, 15.698], [0.395, 0.826, 21.537], [4.39, 0.819, 23.13], [4.018, 1.179, 18.76], [1.476, 2.618, 19.78], [8.173, 0.818, 21.743], [8.027, 5.936, 17.896], [3.243, 2.571, 23.546], [3.243, 6.073, 23.55], [6.846, 6.23, 15.987], [0.362, 4.524, 15.929], [2.003, 5.514, 13.672], [1.418, 4.533, 17.771], [3.738, 4.074, 18.752], [5.487, 0.467, 19.649], [9.449, 2.407, 19.607], [5.459, 3.35, 14.758], [8.145, 10.12, 15.056], [4.568, 8.415, 17.539], [6.552, 4.31, 17.779], [9.305, 6.007, 16.121], [10.109, 3.473, 12.685], [5.282, 4.865, 16.152], [7.874, 2.447, 15.987], [2.856, 5.839, 18.458], [7.937, 9.734, 18.111], [1.895, 6.627, 15.049], [1.155, 0.443, 12.073], [2.112, 0.863, 15.294]]}, "structure_after_r2SCAN": {"cell_angstrom": [10.5, 10.5, 29.0], "elements": "O Si Si O O Si Si O O Si O O O O O O Si Si O O O O O Si O O O O O Si O O Si Si Si O O O O O Si O Si O O Si O Si O O O O O O Si Si Si O Si O Si O O O O O Si Si Si O O O O O O O Hf O O Hf Hf O Hf O Hf O O Hf O O O Hf O O Hf O Hf O O Hf O O O O Hf O O O Hf Hf O O O Hf O Hf O Hf O O O Hf O Hf O Hf O O O Hf O O Hf O O Hf O Hf O O O Hf O O O In Al O O Al O O O O O O Al In O Al In O O In", "tags": "01110110100100100000110011110000010110001101001101000110001101001101100012212112121121211212222111121122221221122221211121122112121112212211212211111111111111111111", "positions_angstrom": [[3.617, 1.126, 7.571], [1.387, 1.559, 10.874], [7.466, 2.274, 11.158], [8.188, 1.058, 10.405], [2.63, 7.328, 5.744], [5.444, 8.006, 12.551], [8.51, 6.165, 14.695], [6.095, 4.151, 5.981], [6.701, 8.902, 13.13], [1.507, 3.139, 6.367], [9.418, 0.23, 6.198], [1.852, 8.189, 10.167], [2.141, 4.634, 6.128], [0.182, 6.115, 6.19], [6.241, 2.899, 10.312], [10.441, 2.784, 6.035], [6.279, 2.517, 6.172], [1.749, 6.162, 6.52], [7.219, 9.412, 7.05], [8.988, 1.961, 8.121], [3.48, 4.286, 13.812], [8.563, 3.412, 11.657], [2.459, 2.173, 5.47], [8.832, 9.543, 7.151], [4.623, 7.547, 13.898], [4.584, 8.753, 11.327], [10.541, 6.523, 11.088], [1.046, 8.4, 12.653], [9.32, 8.074, 6.755], [2.61, 7.685, 8.84], [4.846, 8.746, 6.511], [6.202, 2.205, 7.77], [6.778, 5.261, 6.972], [9.29, 7.003, 10.215], [9.443, 6.507, 7.126], [0.295, 1.088, 9.806], [6.86, 1.756, 12.565], [1.699, 2.822, 7.962], [9.465, 6.393, 8.758], [7.808, 2.2, 5.72], [8.204, 9.06, 13.728], [5.771, 6.76, 11.449], [3.26, 8.761, 6.288], [2.478, 6.3, 11.976], [5.09, 1.649, 5.455], [9.194, 1.832, 6.496], [2.792, 1.632, 10.065], [0.411, 9.852, 12.881], [9.324, 9.931, 8.649], [8.182, 7.874, 10.747], [3.969, 6.852, 9.154], [2.619, 8.9, 7.765], [6.53, 4.688, 8.472], [0.652, 10.297, 14.451], [4.111, 2.906, 14.279], [3.077, 2.262, 8.598], [6.088, 8.315, 7.417], [6.265, 6.781, 6.927], [1.404, 7.348, 11.48], [0.996, 2.98, 11.471], [3.602, 1.123, 5.94], [8.355, 4.861, 13.785], [8.343, 5.433, 6.627], [1.749, 6.509, 8.128], [9.601, 2.227, 13.616], [8.746, 7.539, 13.929], [5.746, 3.326, 8.849], [9.317, 0.899, 9.285], [5.089, 7.616, 10.19], [5.972, 8.356, 9.05], [3.092, 10.142, 5.437], [4.138, 3.494, 8.698], [4.709, 9.403, 19.474], [0.716, 7.712, 21.175], [0.764, 9.463, 23.13], [10.06, 9.223, 18.608], [2.13, 9.461, 21.655], [3.134, 9.554, 15.834], [6.922, 0.733, 17.815], [7.379, 2.454, 21.674], [9.796, 1.163, 15.296], [5.968, 0.709, 21.185], [8.162, 2.389, 17.889], [1.872, 0.628, 17.529], [9.971, 4.206, 22.766], [3.675, 1.567, 13.536], [8.823, 9.459, 23.195], [0.391, 4.157, 19.066], [1.93, 5.83, 19.561], [8.49, 4.204, 21.387], [0.914, 2.342, 15.664], [7.379, 5.956, 21.673], [3.566, 9.459, 23.19], [8.825, 5.959, 23.195], [2.13, 2.46, 21.652], [7.17, 9.495, 19.584], [5.903, 7.82, 18.962], [2.323, 7.563, 17.681], [4.022, 5.818, 16.553], [7.382, 9.456, 21.669], [9.579, 0.857, 17.33], [1.916, 9.493, 19.534], [6.009, 2.455, 23.146], [5.963, 4.204, 21.187], [2.129, 5.961, 21.655], [3.245, 7.712, 21.371], [7.22, 5.897, 19.479], [8.494, 7.706, 21.382], [9.969, 7.708, 22.765], [5.797, 4.399, 19.207], [4.672, 6.199, 19.121], [5.965, 7.7, 21.186], [8.824, 2.454, 23.199], [9.971, 0.708, 22.764], [6.01, 5.953, 23.146], [7.675, 2.982, 13.847], [0.714, 4.21, 21.174], [3.369, 9.6, 17.978], [9.983, 6.167, 18.806], [9.289, 9.818, 12.743], [0.766, 2.461, 23.131], [2.998, 2.403, 17.752], [6.939, 2.637, 19.54], [4.712, 4.209, 22.767], [6.008, 9.457, 23.136], [0.814, 7.686, 19.05], [3.695, 2.586, 15.865], [3.247, 0.709, 21.369], [9.459, 4.042, 17.582], [4.712, 7.708, 22.767], [0.621, 4.594, 13.54], [7.577, 7.706, 17.68], [0.438, 0.632, 18.984], [3.243, 4.213, 21.371], [0.765, 5.959, 23.132], [3.521, 7.572, 15.578], [0.718, 0.714, 21.173], [4.714, 0.708, 22.766], [4.331, 1.062, 18.396], [1.775, 2.49, 19.443], [8.496, 0.707, 21.379], [8.341, 5.841, 17.611], [3.567, 2.46, 23.182], [3.566, 5.962, 23.187], [7.183, 6.172, 15.658], [0.74, 4.578, 15.652], [2.219, 5.394, 13.403], [1.744, 4.4, 17.491], [4.029, 3.934, 18.487], [5.853, 0.366, 19.279], [9.749, 2.327, 19.32], [5.716, 3.344, 14.474], [8.391, 9.895, 15.162], [4.831, 8.286, 17.231], [6.845, 4.234, 17.438], [9.645, 6.006, 15.881], [10.206, 3.483, 12.474], [5.601, 4.89, 15.808], [8.129, 2.342, 15.723], [3.172, 5.672, 18.185], [8.222, 9.623, 17.471], [2.039, 6.361, 14.898], [1.277, 0.414, 12.039], [2.435, 0.785, 14.968]]}, "run_times": ["melt and quench of 2 cells with the learned potential PET-MAD, 64 runs (164 atoms): 1,983 to 5,738 s each on 4 vCPUs (AMD EPYC, Intel Xeon).", "r²SCAN relaxation, 128 runs (164 atoms): 97 to 1,461 s each on 16 vCPUs (AMD EPYC, Intel Xeon).", "HSE06 single point, 4 runs (164 atoms): 412 to 609 s each on 16 vCPUs (AMD EPYC)."]}